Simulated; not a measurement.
{"formula": "KFe(SO4)2", "space_group": "C2/m", "property": "Bader charges", "method": {"name": "r²SCAN+U (U = 2.5 eV on Fe), with Bader's analysis of the density", "program": "our DFT code", "known_error": "In our tests on over 100 crystals, our DFT code's and VASP's mean charges of an element differed by 0.01 e in the median, and by about 0.3 e at most, in perchlorates, where our DFT code's match a calculation with all the electrons."}, "notes": ["A Bader charge is not an oxidation state: in a salt it's usually smaller, and in an alloy it also counts how the atoms share the space.", "Our own script averages the atoms' charges, and gives any maximum of the density on a bond between two like atoms of a non-metal or metalloid to those atoms.", "The remaining notes are on the crystal's structure and ground state.", "In our tests on oxides, the gap in r²SCAN with a U missed measured ones by 0.5 eV on average, and was about as often too wide as too narrow.", "r²SCAN+U can choose the wrong magnetic order, or give one to a crystal that really has none."], "structure": {"cell": {"a": 8.153, "b": 5.19, "c": 7.867, "beta": 95.31}, "sites": [["K", "2a", 0, 0, 0], ["Fe", "2c", 0, 0, 0.5], ["S", "4i", 0.372, 0, 0.7025], ["O", "4i", 0.2398, 0, 0.5605], ["O", "4i", 0.3128, 0, 0.8702], ["O", "8j", 0.0232, 0.2676, 0.317]], "relaxed_in": "r²SCAN+U (U = 2.5 eV on Fe)", "starting_structure": "a measured one from the Crystallography Open Database"}, "values": {"mean_charges_e": {"K": 0.91, "Fe": 2.07, "S": 4.11, "O": -1.4}, "mean_basin_volumes_Å3": {"K": 20.1, "Fe": 7.5, "S": 3.5, "O": 15.7}}, "ground_state": {"method": "r²SCAN+U", "program": "our DFT code", "energy_above_hull_meV_per_atom": 0, "magnetic_order": "antiferromagnetic"}, "notes_on_the_results": {"notes": ["The basins leave out 3% of the cell, where the density is under 0.001 electrons per bohr³."]}, "run_times": {"this_property": ["Our DFT code, r²SCAN+U single point with Bader charges (24 atoms, 128 k-points, spin-polarised): 68 s on 16 vCPUs (AMD EPYC)."]}}